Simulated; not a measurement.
{"formula": "Li6Y(BO3)3", "space_group": "P2_1/c", "property": "refractive index and optical absorption", "method": {"name": "r²SCAN by independent particles, moved to HSE06's gap, without excitons, local fields, phonons or spin–orbit coupling", "program": "dft", "known_error": "In our tests on 54 crystals with direct gaps over 1.2 eV, it missed the refractive index measured below the gap by 3% on average, while Abbe numbers were about a quarter too high, and absorption near the edge was often only half the measured."}, "notes": ["The onsets share the error of HSE06's gap. In our tests on 19 crystals other than halides to which it gave over 6 eV, HSE06 missed the measured gap, mostly an edge of absorption, by 0.65 eV on average, and was usually too narrow.", "The remaining notes are on the crystal's structure and ground state.", "The gap in r²SCAN is typically 20 to 30% too narrow, by our tests."], "values": {"refractive_index_at_long_wavelengths": 1.61, "electronic_permittivity": 2.61, "refractive_index_at_589_nm": 1.63, "refractive_index_at_589_nm_by_polarisation": {"at 24° from c": 1.59, "along b": 1.65, "at 39° from a": 1.65}, "birefringence_at_long_wavelengths": 0.056, "birefringence_at_589_nm": 0.058, "abbe_number": 67, "onset_of_direct_absorption_at_1_per_μm_eV": 7.33, "onset_above_band_gap_eV": 0.74, "onset_of_direct_absorption_at_10_per_μm_eV": 8.09, "direct_absorption_at_589_nm_per_μm": 0, "efficiency_of_an_ideal_solar_cell_0.5_μm_thick_by_direct_absorption_percent": 0.0}, "structure": {"cell": {"a": 7.163, "b": 16.329, "c": 6.627, "beta": 105.3}, "sites": [["Li", "4e", 0.0461, 0.0299, 0.1705], ["Li", "4e", 0.0604, 0.7047, 0.0466], ["Li", "4e", 0.1935, 0.5345, 0.0558], ["Li", "4e", 0.2148, 0.2057, 0.8659], ["Li", "4e", 0.3635, 0.0527, 0.9175], ["Li", "4e", 0.4291, 0.0035, 0.3238], ["Y", "4e", 0.4196, 0.69, 0.8476], ["B", "4e", 0.0594, 0.615, 0.689], ["B", "4e", 0.2138, 0.1208, 0.4993], ["B", "4e", 0.4151, 0.635, 0.3382], ["O", "4e", 0.0358, 0.0881, 0.4136], ["O", "4e", 0.0771, 0.6981, 0.7283], ["O", "4e", 0.1075, 0.0783, 0.9241], ["O", "4e", 0.2228, 0.5681, 0.771], ["O", "4e", 0.2396, 0.2026, 0.5566], ["O", "4e", 0.3513, 0.6851, 0.1656], ["O", "4e", 0.3804, 0.0739, 0.5392], ["O", "4e", 0.4112, 0.5524, 0.3236], ["O", "4e", 0.493, 0.6734, 0.5286]], "relaxed_in": "r²SCAN", "starting_structure": "a measured one from the Crystallography Open Database"}, "ground_state": {"method": "r²SCAN", "program": "dft", "energy_above_hull_meV_per_atom": 5, "magnetic_order": "none"}, "notes_on_the_results": {"notes": ["Every transition is moved up by 1.17 eV, which makes the least direct gap 6.59 eV, as in HSE06. That is also its band gap.", "The transition across r²SCAN's least direct gap, at Γ, is forbidden or nearly so: its Kane energy 2|p|²/m is under 0.01 eV. The first transition at that point whose mean Kane energy is 1 eV or more lies 0.83 eV higher.", "Direct absorption that is under 1 per μm, but can still matter in a thick piece, begins at the least direct gap of 6.59 eV.", "Some polarisation reaches 1 per μm at 7.26 eV, and at 7.70 eV all of them do, a spread of 0.44 eV. The first polarisation lies along b and the last at 16° from c, 90° apart.", "Up to 14 eV, the mean ε₂, smoothed by 0.1 eV, has a peak of 4.1 at 10.5 eV."]}, "run_times": {"this_property": ["HSE06 single point with band energies (76 atoms, 10 k-points, bands at 6 k-points): 43 s on 32 vCPUs (AMD EPYC).", "r²SCAN single point with independent-particle optics (76 atoms, 24 k-points, 12-point k-mesh for the optics, 386 bands, k·p interpolation between the k-points): 69 s on 16 vCPUs (AMD EPYC).", "r²SCAN single point with independent-particle optics (76 atoms, 24 k-points, 1 k-point for the optics, 143 empty bands): 38 s on 16 vCPUs (AMD EPYC).", "Together these used 51 vCPU-minutes."]}}